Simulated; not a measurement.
{"material": "amorphous B₀.₉Si₀.₁O₁.₁₃N₀.₂₈ on GaAs", "family": "amorphous insulators on silicon, germanium and other cubic channels", "design": {"channel": "GaAs", "host": "B", "guest": "Si", "share": 0.1, "nitrogen": 0.2}, "what": "one periodic stack of amorphous B₀.₉Si₀.₁O₁.₁₃N₀.₂₈ and GaAs(001), with two interfaces", "formula": "Ga48As40B64N22O89Si7", "method": "A stack is periodic, with two abrupt interfaces on GaAs(001), and has no native oxide, interlayer, hydrogen or fixed charge. Both of the channel's faces end in Ga. The insulator has just enough extra anions to take the electrons of the faces' cut bonds. The insulator was melted and quenched between the faces by the learned potential PET-MAD, with every mass set to 25 u, under restraints that keep the channel whole, its back bonds free of anions, the anions apart and the film unpolarised. Then r²SCAN relaxed it for up to about eight steps at one k-point, with the channel's inner planes held, and lined up the two sides by the potentials at their atoms. The insulator's edges are medians over 6 cells of the glass alone, which PET-MAD quenched and r²SCAN relaxed. They are from PBE0 with 1/ε∞ of exact exchange, in one snapshot of PET-MAD's zero-point and 300 K vibrations. The channel's edges are HSE06's at r²SCAN's lattice, with the valence edge raised as spin–orbit coupling raises r²SCAN's. The code is our DFT code, but for the channel's lattice and spin–orbit shift and the glass's ε∞, which are VASP's.", "check_against_measurements": {"summary": "This method failed its check, against internal photoemission from one group on 12 channels and photoemission from seven groups on silicon. Between channels, a change in the insulator's conduction edge over the channel's valence edge was 0.68 eV off (root mean square), where 0.5 was allowed and predicting no change gives 0.70. A change of insulator was 0.69 eV off for electrons, against 0.64, and 0.87 for holes, against 0.92. Without silica, both were about twice as far off as predicting no change. Against internal photoemission, the conduction edges of insulators other than silica lay 0.5 eV too low on silicon, on average, and 0.5 eV too high on germanium. Barriers for holes were 0.7 eV too high on average, and Al₂O₃'s and HfO₂'s on silicon 0.9 to 2.3 eV too high. Nine of the alloy channels weren't compared, SiGe among them. The channel's gap, which the barrier for electrons subtracts, is unchecked, as are the density, the permittivity and the bonds.", "properties": {}}, "caveats": ["The potential feels no long-range field, and it sets where the ions near the interface end up, and so the interface's dipole. Melting eight pairs again in r²SCAN moved their mean barriers by up to 0.7 eV, and the standard errors leave that out.", "A stack has a gap if r²SCAN gives it over 0.3 eV at its one k-point. The others are averaged in, and the mean is unsound if they are the majority.", "By our own rule, a cell is partly crystallised if its cations' strongest Bragg peak is over half a perfect crystal's. Glassy ones have 0.15 to 0.4 of it, and some lie between.", "The hybrid's gaps of these glasses can miss those of real films by about 2 eV either way. Silica's is 9.9 eV against a measured 8.9 (Afanas'ev and Stesmans, 2000)."], "this_stack": {"electron_barrier_ev": 3.714, "hole_barrier_ev": 3.523, "r2scan_gap_at_one_k_point_ev": 1.678}, "mean_of_all_stacks": {"electron_barrier_ev": 4.217, "hole_barrier_ev": 3.019, "percent_with_a_gap": 50.0}, "partly_crystallised": false, "strongest_bragg_peak_of_the_cations": 0.089, "mean_atom_of_the_channel_faces": {"bonds_to_insulator_anions": 1.875, "bonds_to_insulator_cations": 0.0, "bonds_along_the_face": 0.0, "share_with_under_four_bonds": 0.188}, "largest_force_left_ev_angstrom": 0.102, "quench_ps": 13.8, "structure_from_learned_potential": {"lattice_angstrom": [[11.336, 0.0, 0.0], [0.0, 11.336, 0.0], [0.0, 0.0, 35.401]], "sites_fractional": [["Ga", 0.0559, 0.0356, 0.4092], ["Ga", 0.2444, 0.2583, 0.3991], ["Ga", 0.0175, 0.5197, 0.3938], ["Ga", 0.2203, 0.7215, 0.3927], ["Ga", 0.4775, 0.9898, 0.3983], ["Ga", 0.7457, 0.2558, 0.3985], ["Ga", 0.4693, 0.4486, 0.4], ["Ga", 0.7092, 0.7334, 0.4032], ["As", 0.1268, 0.3799, 0.3565], ["As", 0.3685, 0.1269, 0.3595], ["As", 0.128, 0.8867, 0.3608], ["As", 0.3799, 0.6158, 0.3617], ["As", 0.6245, 0.3769, 0.3576], ["As", 0.8921, 0.1305, 0.3668], ["As", 0.6293, 0.8857, 0.3623], ["As", 0.8612, 0.6308, 0.3609], ["Ga", 0.9997, 0.2515, 0.3207], ["Ga", 0.2522, 0.9992, 0.319], ["Ga", 0.9961, 0.7561, 0.3219], ["Ga", 0.2541, 0.5021, 0.3189], ["Ga", 0.4998, 0.2465, 0.3198], ["Ga", 0.7608, 0.0084, 0.3228], ["Ga", 0.5028, 0.7517, 0.3219], ["Ga", 0.7506, 0.5034, 0.3189], ["As", 0.125, 0.125, 0.2802], ["As", 0.375, 0.375, 0.2802], ["As", 0.125, 0.625, 0.2802], ["As", 0.375, 0.875, 0.2802], ["As", 0.625, 0.125, 0.2802], ["As", 0.875, 0.375, 0.2802], ["As", 0.625, 0.625, 0.2802], ["As", 0.875, 0.875, 0.2802], ["Ga", 0.0, 0.0, 0.2402], ["Ga", 0.25, 0.25, 0.2402], ["Ga", 0.0, 0.5, 0.2402], ["Ga", 0.25, 0.75, 0.2402], ["Ga", 0.5, 0.0, 0.2402], ["Ga", 0.75, 0.25, 0.2402], ["Ga", 0.5, 0.5, 0.2402], ["Ga", 0.75, 0.75, 0.2402], ["As", 0.125, 0.375, 0.2001], ["As", 0.375, 0.125, 0.2001], ["As", 0.125, 0.875, 0.2001], ["As", 0.375, 0.625, 0.2001], ["As", 0.625, 0.375, 0.2001], ["As", 0.875, 0.125, 0.2001], ["As", 0.625, 0.875, 0.2001], ["As", 0.875, 0.625, 0.2001], ["Ga", 0.0, 0.25, 0.1601], ["Ga", 0.25, 0.0, 0.1601], ["Ga", 0.0, 0.75, 0.1601], ["Ga", 0.25, 0.5, 0.1601], ["Ga", 0.5, 0.25, 0.1601], ["Ga", 0.75, 0.0, 0.1601], ["Ga", 0.5, 0.75, 0.1601], ["Ga", 0.75, 0.5, 0.1601], ["As", 0.125, 0.125, 0.1201], ["As", 0.375, 0.375, 0.1201], ["As", 0.125, 0.625, 0.1201], ["As", 0.375, 0.875, 0.1201], ["As", 0.625, 0.125, 0.1201], ["As", 0.875, 0.375, 0.1201], ["As", 0.625, 0.625, 0.1201], ["As", 0.875, 0.875, 0.1201], ["Ga", 0.9984, 0.0004, 0.0803], ["Ga", 0.2491, 0.2507, 0.0792], ["Ga", 0.0066, 0.496, 0.0799], ["Ga", 0.2554, 0.7469, 0.0783], ["Ga", 0.5017, 0.9935, 0.0799], ["Ga", 0.75, 0.2509, 0.0815], ["Ga", 0.5021, 0.4987, 0.079], ["Ga", 0.7346, 0.7666, 0.0823], ["As", 0.1408, 0.3811, 0.0356], ["As", 0.3662, 0.1127, 0.0416], ["As", 0.1226, 0.8701, 0.0392], ["As", 0.3935, 0.6204, 0.0325], ["As", 0.6261, 0.3701, 0.0391], ["As", 0.8784, 0.1367, 0.0417], ["As", 0.6074, 0.8639, 0.0377], ["As", 0.8562, 0.6254, 0.0501], ["Ga", 0.985, 0.2811, 0.0011], ["Ga", 0.2254, 0.0126, 0.9988], ["Ga", 0.0057, 0.7119, 0.0136], ["Ga", 0.3045, 0.4721, 0.9908], ["Ga", 0.5025, 0.2281, 0.005], ["Ga", 0.7359, 0.01, 0.0117], ["Ga", 0.5194, 0.6696, 0.9758], ["Ga", 0.7474, 0.51, 0.0038], ["O", 0.1814, 0.1081, 0.4981], ["O", 0.0295, 0.0661, 0.9186], ["B", 0.0436, 0.1358, 0.9496], ["O", 0.2645, 0.0147, 0.5529], ["N", 0.3444, 0.4732, 0.9372], ["B", 0.0531, 0.0705, 0.8017], ["B", 0.3904, 0.2086, 0.8768], ["O", 0.8028, 0.5615, 0.4533], ["O", 0.189, 0.7048, 0.6752], ["B", 0.9163, 0.6157, 0.9132], ["O", 0.6628, 0.5955, 0.8737], ["O", 0.2334, 0.8804, 0.7127], ["B", 0.6189, 0.5188, 0.5207], ["B", 0.5724, 0.765, 0.7879], ["B", 0.1726, 0.1889, 0.469], ["O", 0.2773, 0.8861, 0.6168], ["B", 0.4795, 0.7642, 0.7191], ["B", 0.7735, 0.9413, 0.569], ["O", 0.3728, 0.2693, 0.9097], ["B", 0.6313, 0.1107, 0.9455], ["O", 0.2021, 0.3974, 0.5436], ["O", 0.0627, 0.1022, 0.7041], ["N", 0.2794, 0.0575, 0.7553], ["O", 0.9133, 0.1374, 0.5935], ["O", 0.0188, 0.5649, 0.8181], ["O", 0.861, 0.8671, 0.7721], ["B", 0.2263, 0.5838, 0.7521], ["B", 0.873, 0.8594, 0.7342], ["B", 0.9284, 0.4448, 0.6042], ["O", 0.8459, 0.6981, 0.93], ["B", 0.8876, 0.8847, 0.451], ["N", 0.423, 0.5613, 0.8727], ["B", 0.8451, 0.7006, 0.6842], ["O", 0.8255, 0.7618, 0.7162], ["B", 0.2927, 0.2819, 0.6436], ["N", 0.8889, 0.5154, 0.7614], ["O", 0.9594, 0.905, 0.8836], ["N", 0.8167, 0.961, 0.473], ["B", 0.4777, 0.9865, 0.4846], ["B", 0.8793, 0.6558, 0.4584], ["N", 0.4539, 0.452, 0.8076], ["B", 0.044, 0.9529, 0.9069], ["O", 0.5003, 0.0593, 0.453], ["O", 0.0142, 0.0457, 0.7661], ["O", 0.3611, 0.6822, 0.4651], ["O", 0.8998, 0.4346, 0.9916], ["O", 0.8022, 0.9405, 0.9695], ["B", 0.389, 0.4805, 0.8434], ["O", 0.5472, 0.6835, 0.8157], ["O", 0.8227, 0.8749, 0.5969], ["O", 0.1616, 0.0493, 0.6365], ["O", 0.9907, 0.9096, 0.4354], ["B", 0.9328, 0.229, 0.6171], ["O", 0.0877, 0.8561, 0.6406], ["N", 0.4462, 0.6311, 0.593], ["B", 0.5865, 0.5874, 0.4581], ["B", 0.7787, 0.8682, 0.8004], ["N", 0.1535, 0.154, 0.4307], ["Si", 0.5387, 0.6578, 0.8603], ["O", 0.3052, 0.1499, 0.858], ["Si", 0.6153, 0.2578, 0.8838], ["N", 0.5755, 0.6864, 0.4325], ["B", 0.7638, 0.5353, 0.7801], ["O", 0.0453, 0.5925, 0.9816], ["Si", 0.3152, 0.3904, 0.7931], ["O", 0.9895, 0.0281, 0.8317], ["B", 0.014, 0.5477, 0.8573], ["O", 0.9348, 0.5107, 0.9315], ["B", 0.6868, 0.4784, 0.8756], ["O", 0.0079, 0.227, 0.6462], ["B", 0.9241, 0.6483, 0.6256], ["B", 0.1933, 0.18, 0.8463], ["N", 0.183, 0.5628, 0.4834], ["N", 0.4458, 0.9133, 0.5745], ["O", 0.6352, 0.1492, 0.4156], ["O", 0.3634, 0.4853, 0.4955], ["N", 0.1106, 0.6336, 0.4198], ["O", 0.9796, 0.2374, 0.9518], ["O", 0.2277, 0.2343, 0.6729], ["B", 0.8344, 0.4457, 0.4435], ["O", 0.6018, 0.7544, 0.5675], ["O", 0.8365, 0.7641, 0.4453], ["O", 0.0581, 0.446, 0.871], ["O", 0.5033, 0.2011, 0.8627], ["O", 0.8754, 0.5527, 0.6078], ["O", 0.6514, 0.4114, 0.5071], ["B", 0.5671, 0.8697, 0.5677], ["B", 0.0941, 0.6148, 0.4593], ["O", 0.6637, 0.8421, 0.792], ["O", 0.8091, 0.6075, 0.809], ["O", 0.0673, 0.0769, 0.5528], ["B", 0.922, 0.9444, 0.849], ["O", 0.1303, 0.2528, 0.8692], ["Si", 0.1152, 0.1499, 0.665], ["O", 0.569, 0.2602, 0.4695], ["O", 0.9372, 0.9388, 0.7141], ["O", 0.3596, 0.3524, 0.4187], ["O", 0.984, 0.64, 0.4757], ["O", 0.1371, 0.885, 0.9182], ["B", 0.4244, 0.7798, 0.9062], ["Si", 0.4607, 0.7729, 0.448], ["O", 0.9347, 0.2868, 0.8504], ["B", 0.3726, 0.3497, 0.9377], ["O", 0.3961, 0.8546, 0.4166], ["O", 0.1937, 0.308, 0.4772], ["B", 0.8237, 0.3191, 0.8595], ["B", 0.8404, 0.9873, 0.5073], ["O", 0.229, 0.2991, 0.6098], ["B", 0.5718, 0.1648, 0.4472], ["O", 0.2022, 0.6891, 0.7414], ["B", 0.5666, 0.8415, 0.66], ["O", 0.9655, 0.6349, 0.8786], ["B", 0.3957, 0.8882, 0.6118], ["N", 0.6765, 0.6142, 0.9691], ["O", 0.2975, 0.9355, 0.9611], ["B", 0.8943, 0.5454, 0.7258], ["B", 0.0412, 0.3297, 0.8629], ["O", 0.7495, 0.3558, 0.4472], ["O", 0.8865, 0.5796, 0.6916], ["O", 0.6725, 0.8041, 0.939], ["O", 0.8165, 0.8992, 0.8355], ["B", 0.1096, 0.7405, 0.6499], ["N", 0.8401, 0.7289, 0.6458], ["O", 0.6028, 0.4004, 0.8872], ["Si", 0.1808, 0.4116, 0.5879], ["B", 0.1775, 0.9315, 0.632], ["B", 0.5201, 0.324, 0.6375], ["N", 0.4205, 0.6802, 0.9329], ["N", 0.4117, 0.3092, 0.6454], ["O", 0.0407, 0.6558, 0.6315], ["O", 0.5697, 0.4707, 0.4462], ["B", 0.2545, 0.1489, 0.7803], ["B", 0.5509, 0.6441, 0.5725], ["O", 0.6546, 0.0083, 0.9274], ["O", 0.9369, 0.4198, 0.4276], ["B", 0.7423, 0.3409, 0.6202], ["O", 0.4626, 0.8674, 0.6432], ["O", 0.3195, 0.2537, 0.7816], ["N", 0.2462, 0.4782, 0.7638], ["O", 0.3912, 0.3132, 0.9756], ["N", 0.6578, 0.4858, 0.7734], ["N", 0.6354, 0.3368, 0.6307], ["O", 0.6702, 0.8669, 0.6413], ["B", 0.0064, 0.0297, 0.7286], ["B", 0.7353, 0.7008, 0.9462], ["B", 0.1735, 0.0682, 0.5338], ["O", 0.4941, 0.8676, 0.4817], ["B", 0.3087, 0.5849, 0.4801], ["O", 0.2857, 0.4173, 0.8394], ["B", 0.9538, 0.0734, 0.5634], ["O", 0.6567, 0.9501, 0.561], ["B", 0.6315, 0.3703, 0.4697], ["B", 0.7743, 0.8247, 0.6286], ["O", 0.3362, 0.8584, 0.902], ["B", 0.2545, 0.751, 0.7071], ["O", 0.6093, 0.5456, 0.5581], ["B", 0.3906, 0.5689, 0.914], ["O", 0.7973, 0.4368, 0.8658], ["O", 0.5129, 0.7837, 0.8797], ["B", 0.9636, 0.5126, 0.9686], ["O", 0.4992, 0.7615, 0.7575], ["Si", 0.2285, 0.4255, 0.4998], ["B", 0.7151, 0.916, 0.9445], ["O", 0.5969, 0.6099, 0.4957], ["O", 0.3775, 0.728, 0.7039], ["O", 0.4381, 0.0358, 0.5166], ["N", 0.8606, 0.3386, 0.6121], ["B", 0.5565, 0.4771, 0.7906], ["N", 0.86, 0.0045, 0.545], ["O", 0.6177, 0.215, 0.9275], ["O", 0.1126, 0.1123, 0.9809], ["O", 0.2477, 0.5295, 0.6045], ["B", 0.2605, 0.9668, 0.7348], ["B", 0.2544, 0.895, 0.9281], ["O", 0.6162, 0.1156, 0.9846], ["B", 0.3818, 0.987, 0.5478], ["O", 0.0424, 0.4309, 0.5946], ["B", 0.3498, 0.5779, 0.5991], ["B", 0.9203, 0.5718, 0.7983], ["N", 0.1579, 0.1389, 0.809], ["O", 0.5724, 0.7992, 0.696], ["O", 0.7386, 0.2335, 0.862]]}, "structure_after_r2scan": {"lattice_angstrom": [[11.336, 0.0, 0.0], [0.0, 11.336, 0.0], [0.0, 0.0, 35.401]], "sites_fractional": [["Ga", 0.0569, 0.0315, 0.4083], ["Ga", 0.2435, 0.2564, 0.3994], ["Ga", 0.0173, 0.5186, 0.3927], ["Ga", 0.2252, 0.7191, 0.3933], ["Ga", 0.4756, 0.9841, 0.3972], ["Ga", 0.7462, 0.2509, 0.3973], ["Ga", 0.4697, 0.4462, 0.3983], ["Ga", 0.7107, 0.7312, 0.402], ["As", 0.1273, 0.3785, 0.3564], ["As", 0.3679, 0.1249, 0.3596], ["As", 0.1313, 0.8832, 0.3607], ["As", 0.3809, 0.613, 0.3609], ["As", 0.6252, 0.3732, 0.3569], ["As", 0.8939, 0.128, 0.3663], ["As", 0.6297, 0.8843, 0.3616], ["As", 0.8609, 0.6302, 0.3606], ["Ga", 0.9994, 0.2511, 0.3204], ["Ga", 0.2519, 0.9986, 0.3188], ["Ga", 0.9971, 0.7562, 0.3221], ["Ga", 0.2534, 0.5012, 0.3187], ["Ga", 0.4984, 0.2445, 0.3197], ["Ga", 0.7611, 0.0087, 0.3226], ["Ga", 0.5023, 0.7506, 0.3218], ["Ga", 0.75, 0.502, 0.3189], ["As", 0.125, 0.125, 0.2802], ["As", 0.375, 0.375, 0.2802], ["As", 0.125, 0.625, 0.2802], ["As", 0.375, 0.875, 0.2802], ["As", 0.625, 0.125, 0.2802], ["As", 0.875, 0.375, 0.2802], ["As", 0.625, 0.625, 0.2802], ["As", 0.875, 0.875, 0.2802], ["Ga", 0.0, 0.0, 0.2402], ["Ga", 0.25, 0.25, 0.2402], ["Ga", 0.0, 0.5, 0.2402], ["Ga", 0.25, 0.75, 0.2402], ["Ga", 0.5, 0.0, 0.2402], ["Ga", 0.75, 0.25, 0.2402], ["Ga", 0.5, 0.5, 0.2402], ["Ga", 0.75, 0.75, 0.2402], ["As", 0.125, 0.375, 0.2001], ["As", 0.375, 0.125, 0.2001], ["As", 0.125, 0.875, 0.2001], ["As", 0.375, 0.625, 0.2001], ["As", 0.625, 0.375, 0.2001], ["As", 0.875, 0.125, 0.2001], ["As", 0.625, 0.875, 0.2001], ["As", 0.875, 0.625, 0.2001], ["Ga", 0.0, 0.25, 0.1601], ["Ga", 0.25, 0.0, 0.1601], ["Ga", 0.0, 0.75, 0.1601], ["Ga", 0.25, 0.5, 0.1601], ["Ga", 0.5, 0.25, 0.1601], ["Ga", 0.75, 0.0, 0.1601], ["Ga", 0.5, 0.75, 0.1601], ["Ga", 0.75, 0.5, 0.1601], ["As", 0.125, 0.125, 0.1201], ["As", 0.375, 0.375, 0.1201], ["As", 0.125, 0.625, 0.1201], ["As", 0.375, 0.875, 0.1201], ["As", 0.625, 0.125, 0.1201], ["As", 0.875, 0.375, 0.1201], ["As", 0.625, 0.625, 0.1201], ["As", 0.875, 0.875, 0.1201], ["Ga", 0.9976, 1.0, 0.0798], ["Ga", 0.2473, 0.2525, 0.0794], ["Ga", 0.0054, 0.4979, 0.0799], ["Ga", 0.2543, 0.7468, 0.0783], ["Ga", 0.5002, 0.9945, 0.0801], ["Ga", 0.7495, 0.2511, 0.0814], ["Ga", 0.4997, 0.501, 0.0795], ["Ga", 0.7348, 0.7662, 0.0819], ["As", 0.1382, 0.3834, 0.0356], ["As", 0.3618, 0.1125, 0.0425], ["As", 0.1198, 0.8668, 0.0385], ["As", 0.3892, 0.6247, 0.0341], ["As", 0.6223, 0.371, 0.0402], ["As", 0.8776, 0.1367, 0.0409], ["As", 0.6049, 0.8641, 0.0376], ["As", 0.8561, 0.6253, 0.0491], ["Ga", 0.9837, 0.2816, 0.001], ["Ga", 0.2226, 0.0121, 0.9995], ["Ga", 0.004, 0.7088, 0.0109], ["Ga", 0.2971, 0.4771, 0.9928], ["Ga", 0.4947, 0.2327, 0.0068], ["Ga", 0.7311, 0.0137, 0.0118], ["Ga", 0.5146, 0.68, 0.978], ["Ga", 0.7421, 0.5086, 0.0042], ["O", 0.187, 0.099, 0.4976], ["O", 0.0291, 0.0677, 0.9187], ["B", 0.0447, 0.1379, 0.9496], ["O", 0.2735, 0.012, 0.5533], ["N", 0.3387, 0.4811, 0.9398], ["B", 0.0313, 0.0857, 0.8072], ["B", 0.3794, 0.2105, 0.8799], ["O", 0.8029, 0.5551, 0.4516], ["O", 0.1708, 0.7243, 0.6845], ["B", 0.8942, 0.6255, 0.9142], ["O", 0.6547, 0.5947, 0.8745], ["O", 0.2215, 0.8999, 0.7185], ["B", 0.6241, 0.5179, 0.5188], ["B", 0.5608, 0.7732, 0.7909], ["B", 0.177, 0.1811, 0.469], ["O", 0.3348, 0.9884, 0.6293], ["B", 0.474, 0.7845, 0.7224], ["B", 0.7919, 0.9457, 0.5764], ["O", 0.3648, 0.2798, 0.9109], ["B", 0.6171, 0.1139, 0.9474], ["O", 0.203, 0.3916, 0.5435], ["O", 0.0584, 0.1179, 0.709], ["N", 0.2664, 0.0726, 0.7629], ["O", 0.9221, 0.1589, 0.5916], ["O", 0.9925, 0.5504, 0.8208], ["O", 0.8488, 0.8862, 0.7768], ["B", 0.2227, 0.6006, 0.7568], ["B", 0.8754, 0.87, 0.7402], ["B", 0.9375, 0.4565, 0.6086], ["O", 0.8312, 0.7132, 0.931], ["B", 0.8918, 0.8755, 0.4523], ["N", 0.413, 0.5711, 0.8752], ["B", 0.8733, 0.7067, 0.6916], ["O", 0.8469, 0.7621, 0.7241], ["B", 0.2967, 0.2743, 0.6433], ["N", 0.8666, 0.5004, 0.7634], ["O", 0.9599, 0.9025, 0.8853], ["N", 0.8355, 0.9461, 0.4792], ["B", 0.4787, 0.9818, 0.4832], ["B", 0.8799, 0.6483, 0.4576], ["N", 0.4322, 0.4635, 0.8095], ["B", 0.0429, 0.9527, 0.9086], ["O", 0.4997, 0.0551, 0.4515], ["O", 0.9944, 0.0742, 0.7705], ["O", 0.3613, 0.6742, 0.4627], ["O", 0.8939, 0.4304, 0.9914], ["O", 0.7905, 0.9487, 0.9679], ["B", 0.371, 0.4953, 0.8459], ["O", 0.5378, 0.6881, 0.8176], ["O", 0.8425, 0.8889, 0.6061], ["O", 0.1321, 0.0239, 0.6441], ["O", 0.9843, 0.9037, 0.4313], ["B", 0.9396, 0.2409, 0.6188], ["O", 0.1954, 0.8343, 0.627], ["N", 0.4549, 0.632, 0.5891], ["B", 0.5884, 0.5839, 0.4561], ["B", 0.7665, 0.8747, 0.8049], ["N", 0.1536, 0.1498, 0.4305], ["Si", 0.5321, 0.6618, 0.8624], ["O", 0.2911, 0.1503, 0.8631], ["Si", 0.6036, 0.2572, 0.8851], ["N", 0.5763, 0.6826, 0.4303], ["B", 0.7416, 0.5337, 0.7796], ["O", 0.0378, 0.5884, 0.9783], ["Si", 0.2909, 0.4077, 0.7965], ["O", 0.9638, 0.0362, 0.8349], ["B", 0.9905, 0.5453, 0.8604], ["O", 0.9005, 0.5194, 0.9328], ["B", 0.6765, 0.4771, 0.8753], ["O", 0.0126, 0.2276, 0.648], ["B", 0.9463, 0.6618, 0.6306], ["B", 0.1786, 0.1851, 0.853], ["N", 0.1853, 0.5535, 0.4815], ["N", 0.4604, 0.9236, 0.5761], ["O", 0.6371, 0.1431, 0.4145], ["O", 0.3663, 0.4795, 0.4952], ["N", 0.1115, 0.6315, 0.4189], ["O", 0.984, 0.2418, 0.9512], ["O", 0.2353, 0.2159, 0.6713], ["B", 0.8346, 0.4399, 0.4417], ["O", 0.6122, 0.7583, 0.5664], ["O", 0.838, 0.7573, 0.4455], ["O", 0.0372, 0.4493, 0.877], ["O", 0.4909, 0.1986, 0.8649], ["O", 0.891, 0.566, 0.6146], ["O", 0.6531, 0.4091, 0.5052], ["B", 0.5813, 0.8737, 0.5703], ["B", 0.0954, 0.6075, 0.4582], ["O", 0.6526, 0.8494, 0.795], ["O", 0.7869, 0.6085, 0.8078], ["O", 0.0806, 0.0865, 0.5547], ["B", 0.9095, 0.9457, 0.853], ["O", 0.1225, 0.2615, 0.8764], ["Si", 0.1127, 0.144, 0.6679], ["O", 0.5676, 0.2575, 0.4674], ["O", 0.9377, 0.9504, 0.7195], ["O", 0.3594, 0.3521, 0.4174], ["O", 0.9849, 0.6297, 0.4747], ["O", 0.1351, 0.886, 0.9214], ["B", 0.4216, 0.7863, 0.9079], ["Si", 0.4603, 0.767, 0.4464], ["O", 0.9261, 0.2819, 0.8562], ["B", 0.3663, 0.3574, 0.9396], ["O", 0.3936, 0.8472, 0.4146], ["O", 0.2007, 0.2999, 0.4771], ["B", 0.813, 0.3152, 0.8614], ["B", 0.8585, 0.9767, 0.5131], ["O", 0.2294, 0.3017, 0.6111], ["B", 0.5717, 0.1609, 0.4456], ["O", 0.218, 0.7109, 0.7489], ["B", 0.5921, 0.8569, 0.6669], ["O", 0.9447, 0.6389, 0.8796], ["B", 0.4305, 0.9264, 0.6159], ["N", 0.6692, 0.6153, 0.971], ["O", 0.3007, 0.9417, 0.9615], ["B", 0.8963, 0.5374, 0.7297], ["B", 0.0282, 0.3318, 0.8696], ["O", 0.7498, 0.3505, 0.4455], ["O", 0.9127, 0.5843, 0.6974], ["O", 0.6539, 0.8067, 0.944], ["O", 0.8041, 0.8955, 0.8409], ["B", 0.1446, 0.7483, 0.6484], ["N", 0.87, 0.7414, 0.6538], ["O", 0.5916, 0.4, 0.8868], ["Si", 0.1847, 0.4129, 0.5878], ["B", 0.2223, 0.9499, 0.634], ["B", 0.5244, 0.3236, 0.6396], ["N", 0.4145, 0.6889, 0.9352], ["N", 0.415, 0.3053, 0.6456], ["O", 0.063, 0.6764, 0.6296], ["O", 0.5713, 0.4673, 0.4443], ["B", 0.2337, 0.1617, 0.7877], ["B", 0.5614, 0.6472, 0.5701], ["O", 0.6306, 0.009, 0.9294], ["O", 0.9365, 0.4142, 0.4251], ["B", 0.7488, 0.3506, 0.6249], ["O", 0.5058, 0.8752, 0.6411], ["O", 0.2926, 0.2695, 0.788], ["N", 0.2213, 0.4894, 0.765], ["O", 0.3852, 0.3183, 0.9771], ["N", 0.6335, 0.4889, 0.7725], ["N", 0.6408, 0.3413, 0.6342], ["O", 0.7065, 0.8842, 0.6567], ["B", 0.9983, 0.0481, 0.7336], ["B", 0.7236, 0.7062, 0.9491], ["B", 0.1825, 0.0674, 0.5345], ["O", 0.4919, 0.8629, 0.4797], ["B", 0.3106, 0.577, 0.4787], ["O", 0.2622, 0.4424, 0.842], ["B", 0.9671, 0.0825, 0.5656], ["O", 0.6747, 0.9519, 0.5687], ["B", 0.6315, 0.3675, 0.4679], ["B", 0.8026, 0.84, 0.6392], ["O", 0.3329, 0.8639, 0.9023], ["B", 0.2494, 0.7734, 0.7129], ["O", 0.622, 0.5493, 0.5558], ["B", 0.3833, 0.5781, 0.9169], ["O", 0.7851, 0.4341, 0.8639], ["O", 0.5123, 0.788, 0.8821], ["B", 0.9495, 0.5116, 0.9676], ["O", 0.4845, 0.7739, 0.761], ["Si", 0.232, 0.4188, 0.4997], ["B", 0.6967, 0.9202, 0.9461], ["O", 0.5988, 0.6075, 0.4934], ["O", 0.3725, 0.7626, 0.7039], ["O", 0.4449, 0.0314, 0.5158], ["N", 0.8679, 0.352, 0.6169], ["B", 0.5341, 0.4834, 0.791], ["N", 0.8771, 0.002, 0.5504], ["O", 0.6078, 0.2182, 0.9291], ["O", 0.1105, 0.1124, 0.9814], ["O", 0.2563, 0.5313, 0.6015], ["B", 0.2475, 0.983, 0.742], ["B", 0.2536, 0.8991, 0.9293], ["O", 0.6084, 0.1204, 0.9864], ["B", 0.3921, 0.9878, 0.5483], ["O", 0.0477, 0.4385, 0.595], ["B", 0.359, 0.5782, 0.5952], ["B", 0.8961, 0.5613, 0.8002], ["N", 0.1381, 0.1478, 0.8161], ["O", 0.575, 0.8148, 0.7024], ["O", 0.7271, 0.2303, 0.8637]]}, "definitions": "The barrier for holes is the channel's valence edge less the insulator's, and that for electrons is the insulator's conduction edge less the channel's. By our own rule, the glass's valence edge passes over one filled level for every 20 anions, which in oxides usually puts it 0.2 to 0.7 eV under the highest, and with nitrogen can put it further. Its conduction edge passes over up to as many empty levels that are spread over fewer than ten atoms.", "run_times": ["r²SCAN and HSE06 on the channel's crystal in our DFT code (8 atoms): 46 s on 16 vCPUs (Intel Xeon).", "melt, quench and vibrations of the glass with PET-MAD, 6 runs (135 atoms): 2,641 to 3,472 s each on 4 vCPUs (AMD EPYC).", "r²SCAN relaxation of the glass in our DFT code, 6 runs (135 atoms): 165 to 1,477 s each on 16 vCPUs (AMD EPYC, Intel Xeon).", "levels of the glass in our DFT code, once with HSE06 and twice with dielectric-dependent PBE0, 6 runs (135 atoms): 257 to 889 s each on 16 vCPUs (AMD EPYC, Intel Xeon).", "melt and quench of the insulator on the channel with PET-MAD, 10 runs (270 atoms): 627 to 1,609 s each on 16 vCPUs (AMD EPYC, Intel Xeon).", "r²SCAN relaxation of the stack in our DFT code, 10 runs (270 atoms): 295 to 1,028 s each on 16 vCPUs (AMD EPYC, Intel Xeon)."]}